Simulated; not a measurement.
{"about": "The threshold displacement energy is the least kinetic energy that one atom of a crystal has to be given for a defect to be left behind. It decides which ions and electrons damage the crystal in plasma etching, ion implantation and electron microscopy, and it depends strongly on the direction of the kick.", "case": "O, bonded to 4 Hf, in HfO2 (monoclinic baddeleyite structure), kicked in one direction (random direction 4, along [−1 0.34 0.28], 20° from pointing at a bonded neighbour)", "series": ["Displacing O, bonded to 4 Hf, in HfO2 (monoclinic baddeleyite structure), as the kick's direction (indexed in axes of about 5.1, 5.2 and 5.3 Å, with β = 99°) changes", "Displacing an atom X, bonded to 4 A, in crystals AX2 of the monoclinic baddeleyite structure, with the kick's direction fixed (random direction 4, along [−1 0.34 0.28], 20° from pointing at a bonded neighbour), as the crystal changes"], "method": "Born–Oppenheimer molecular dynamics in r²SCAN, in VASP (plane waves to 400 eV, the PAW files Hf_pv, O_GW_new, the Γ point alone, no spin, and Gaussian smearing of 0.1 eV), in a cell of 192 atoms at the lattice constants of r²SCAN. One atom of the relaxed crystal is given the kick, and our own velocity Verlet integrator moves the atoms on VASP's forces. Friction on the half of the atoms that lie farthest from the kick stands in for the rest of the crystal. A trajectory ends once every atom is back on a site of its own element, though not necessarily its first one, or once the damage has stopped changing. What is left is then relaxed, and counts as damage if an atom is still out of place and the cell lies over 0.5 eV above the perfect one. The kick is raised in strides of 20%, or more while no atom gets far, and the first stride that leaves damage is halved. Where an atom first went over 1.8 bonds and came back, at under two thirds of the threshold, the kicks 9.5% on either side are tried too.", "limits": "The nuclei are classical and start at rest, with no thermal or zero-point motion, which would blur the threshold. The electrons stay in their lowest state without spin, so excited states and doping play no part. The cell as a whole is neutral, though a vacancy and an interstitial in it can take opposite charges. Damage counts as lasting if it's still there at the end, however small the barrier to its healing, so much of it may not survive at room temperature. A stronger kick doesn't always leave more damage, and a narrow window of damage can be missed between the kicks that were tried, or below them.", "tests_of_the_method": "The cell's size, the friction and the rules for ending a trajectory were tested without DFT, on 180 thresholds in eight classical models of Si, diamond, SiC, GaN, CdTe, quartz and MgO, against longer runs in cells of about 4,000 atoms with no friction, and with the damage relaxed in both. Of the thresholds for any damage, 60% were the same and 86% within 20%, but 8% differed by over a factor of 1.5, and those for a vacancy and an interstitial did about as well. In the same models a search in steps of 9.5% found a lower window of damage in a tenth of the cases, a median 30% lower. The PAW files' errors at short range are from two free atoms' energy in r²SCAN, in VASP at 400 eV, less that with all electrons, in PySCF. Of 24 relaxed vacancy–interstitial pairs that were drawn at random (in Al2O3, AlN, GaAs, Ge, MgO, Si3N4, SiC, SiGe, SiO2), and run for 0.5 ps at about 250 K, 24 lasted. ", "lab_check": "In oxides this method missed its check against measurements. It sets r²SCAN's least threshold for a vacancy and an interstitial, over 10 to 16 directions, against one study's least threshold for each atom, as measured by irradiation with electrons: Al in Al2O3, 16.4 against 18 eV (−9%, Radiation Effects 74, 181 (1983)); O in Al2O3, 21.6 against 76 eV (−72%, Radiation Effects 74, 181 (1983)); O in MgO, 19.7 against 49 eV (−60%, J. Chem. Phys. 90, 807 (1989)). Other measurements for O in Al2O3 run from 40 to 90 eV. The median error is 60%, against a pass mark of 25%. Of the 3 pairs whose measured values differ by a factor of 1.5 or more, 3 are in the right order, against a mark of 80%, and the error in their log ratios is 81% of those ratios' size, against a mark of 50%. That is 3 of the 6 atoms that were planned, and the rest were left out for their cost and their little use in chips. Our damage may be among any element and has to last only a picosecond or less, whereas a measurement is put down to one element, and sees only defects that last far longer. The cause of the miss isn't known. These lowest pairs were each run for 0.5 ps at about 280 K and at 890 K. That of O in Al2O3 healed in one of its two runs, but the next lowest, at 23.7 eV, lasted, as did the other two.", "crystal_in_r²SCAN": {"name": "HfO2 (monoclinic baddeleyite structure)", "axes_in_which_directions_are_indexed_Å": {"a": [5.091, 0.0, -0.01], "b": [0.0, 5.159, 0.0], "c": [-0.857, 0.0, 5.198]}, "volume_per_atom_Å³": 11.37, "masses_Da": {"Hf": 178.49, "O": 16.0}, "shortest_distance_between_the_supercell's_images_Å": 13.4, "the_struck_atom's_bonds_Å": {"Hf": [2.13, 2.15, 2.23, 2.24]}, "the_struck_atom's_Bader_charge": -1.35, "mean_Bader_charges": {"Hf": 2.63, "O": -1.32}}, "direction": {"name": "random direction 4, along [−1 0.34 0.28], 20° from pointing at a bonded neighbour", "unit_vector": [-0.919, 0.302, 0.255], "atoms_near_its_line": [{"element": "Hf", "ahead_Å": 2.02, "aside_Å": 0.74}, {"element": "O", "ahead_Å": 2.02, "aside_Å": 1.51}, {"element": "O", "ahead_Å": 2.82, "aside_Å": 1.58}, {"element": "O", "ahead_Å": 3.86, "aside_Å": 1.09}, {"element": "O", "ahead_Å": 4.68, "aside_Å": 2.01}]}, "threshold_displacement_energy_in_r²SCAN": {"for_any_lasting_damage": {"eV": 28.4, "between_eV": [27.1, 29.7]}, "for_a_vacancy_and_an_interstitial": {"eV": 28.4, "between_eV": [27.1, 29.7]}, "about": "Each is the middle of the two kicks that it lies between. The second needs an empty site: one that is left over when as many sites as possible are each given an atom of their own, within 0.8 of their shortest bond, or 0.65 for an atom of another element that has a nearer site. The second is usually sought up to three times the first, or 153 eV. The first also counts switched bonds and swapped atoms, if they cost over 0.5 eV. Either counts damage among any of the crystal's elements, and not only the struck one."}, "kicks_tried_in_r²SCAN": [{"kick_eV": 11.9, "outcome": "no damage: the crystal healed", "farthest_move_of_the_struck_atom_Å": 0.85, "most_kinetic_energy_of_another_atom_eV": 1.6, "fs": 62, "steps": 36, "drift_in_energy_as_percent_of_the_kick": 0.2}, {"kick_eV": 20.6, "outcome": "no damage: the crystal healed", "farthest_move_of_the_struck_atom_Å": 1.09, "most_kinetic_energy_of_another_atom_eV": 3.0, "fs": 61, "steps": 44, "drift_in_energy_as_percent_of_the_kick": 0.1}, {"kick_eV": 24.8, "outcome": "no damage: the crystal healed", "farthest_move_of_the_struck_atom_Å": 1.4, "most_kinetic_energy_of_another_atom_eV": 3.6, "fs": 159, "steps": 82, "drift_in_energy_as_percent_of_the_kick": -0.2}, {"kick_eV": 27.1, "outcome": "no damage: the crystal healed", "farthest_move_of_the_struck_atom_Å": 1.8, "most_kinetic_energy_of_another_atom_eV": 3.9, "fs": 168, "steps": 85, "drift_in_energy_as_percent_of_the_kick": -0.3}, {"kick_eV": 29.7, "outcome": "damage (empty sites: 1 O; atoms between sites or sharing one: 1 O; atoms that are shifted, but keep their neighbours: 1 O)", "farthest_move_of_the_struck_atom_Å": 3.48, "most_kinetic_energy_of_another_atom_eV": 4.3, "stored_energy_eV": 4.91, "fs": 702, "steps": 222, "drift_in_energy_as_percent_of_the_kick": 2.0}], "course_of_the_weakest_damaging_kick_in_r²SCAN": {"kick_eV": 29.7, "columns": ["fs", "the struck atom's distance from its site, Å", "its kinetic energy, eV", "the cell's potential energy, eV"], "rows": [[3.01, 0.56, 25.82, 3.83], [3.65, 0.67, 23.26, 6.35], [5.89, 0.98, 9.68, 19.45], [8.82, 1.13, 11.41, 13.87], [12.27, 1.21, 15.2, 7.77], [18.48, 1.42, 7.55, 14.29], [28.26, 1.71, 6.78, 12.19], [42.46, 2.21, 1.07, 16.88], [61.99, 2.33, 0.08, 18.01], [92.83, 2.83, 1.41, 18.09], [140.58, 2.76, 0.08, 17.66], [210.61, 2.98, 0.15, 16.63], [311.86, 3.2, 0.19, 14.13], [469.35, 3.21, 0.02, 11.41], [701.85, 3.17, 0.01, 8.9]], "highest_potential_energy": {"eV": 21.56, "as_percent_of_the_kick": 73, "fs": 6.9, "the_struck_atom's_distance_from_its_site_Å": 1.06}, "most_kinetic_energy_of_another_atom": {"element": "Hf", "eV": 4.28, "fs": 13.1}, "closest_approaches_Å": {"Hf–Hf": 2.91, "Hf–O": 1.3, "O–O": 1.69}, "error_of_the_PAW_files_for_two_free_atoms_that_close_as_percent_of_the_kick": {"Hf–O": 4.2}}, "what_it_leaves_in_r²SCAN": {"kick_eV": 29.7, "the_struck_atom_ends": "on another site of its own element, 3.2 Å from its start", "empty_sites": [{"element": "O", "from_the_struck_atom's_site_Å": 0.0}], "atoms_out_of_place": 2, "those_atoms": [{"atom": "another O (number 190)", "moved_Å": 2.37, "nearest_site": "O", "from_that_site_Å": 1.41, "from_the_nearest_empty_site_or_its_periodic_image_Å": 4.59, "neighbours_Å": [["Hf", 1.98], ["Hf", 2.08], ["Hf", 2.2]]}, {"atom": "another O (number 80)", "moved_Å": 1.01, "nearest_site": "O", "from_that_site_Å": 1.01, "from_the_nearest_empty_site_or_its_periodic_image_Å": 4.13, "neighbours_Å": [["Hf", 2.11], ["Hf", 2.12], ["Hf", 2.16], ["Hf", 2.56]], "note": "It keeps the neighbours that it started with."}], "atoms_that_took_a_like_atom's_site": 1, "stored_energy_eV": 4.91, "stored_as_percent_of_the_kick": 17}, "energies_by_method": {"about": "Single points in VASP, without spin, on the r²SCAN structures from the kick of 29.7 eV, each less the perfect cell's energy in the same method. They show how far the methods agree on the energies behind the threshold, and aren't thresholds themselves.", "potential_energy_of_its_highest_frame": {"r²SCAN": {"eV": 21.56}, "PBEsol": {"eV": 21.1, "percent_over_r²SCAN": -2.1}, "RPBE": {"eV": 21.63, "percent_over_r²SCAN": 0.3}, "HSE06": {"eV": 21.54, "percent_over_r²SCAN": -0.1}, "with_other_settings": {"r²SCAN on four k-points": {"eV": 21.56, "percent_over_r²SCAN": 0.0}, "r²SCAN at 900 eV, with the PAW files Hf_sv_GW, O_h_GW": {"eV": 21.5, "percent_over_r²SCAN": -0.3}}, "the_methods_agree_on_its_sign": true}, "energy_stored_in_the_relaxed_damage": {"r²SCAN": {"eV": 4.91}, "PBEsol": {"eV": 4.74, "percent_over_r²SCAN": -3.6}, "RPBE": {"eV": 4.79, "percent_over_r²SCAN": -2.5}, "HSE06": {"eV": 5.07, "percent_over_r²SCAN": 3.3}, "with_other_settings": {"r²SCAN on four k-points": {"eV": 4.91, "percent_over_r²SCAN": -0.1}, "r²SCAN at 900 eV, with the PAW files Hf_sv_GW, O_h_GW": {"eV": 5.09, "percent_over_r²SCAN": 3.6}}, "the_methods_agree_on_its_sign": true}, "spin": "In r²SCAN, a start from parallel moments on the atoms around the damage finds no lower state with spin."}, "projectiles_from_r²SCAN's_threshold_for_any_damage": {"about": "The least energy with which each could hand a free atom of this element 28.4 eV, in one head-on collision. These aren't a real ion's thresholds: it loses energy on its way in and pushes on several atoms at once, but in a compound can hand on more by way of another element's atom.", "ions_eV": {"H": 127.0, "He": 44.4, "B": 29.5, "F": 28.6, "Ar": 34.8, "As": 49.0, "Xe": 73.3}, "electron_keV": 177.0}, "doubts": ["Some of these results are doubtful; see the notes after them."], "structures": {"about": "Lengths are in Å, positions are Cartesian, and atoms are counted from 0.", "primitive_cell": {"symbols": ["Hf", "Hf", "Hf", "Hf", "O", "O", "O", "O", "O", "O", "O", "O"], "cell": [[5.0915, 0.0, -0.0104], [0.0, 5.1587, 0.0], [-0.8572, 0.0, 5.1976]], "positions": [[0.4599, 0.216, 4.1151], [3.7744, 4.9427, 1.0721], [3.3457, 2.7954, 3.6709], [0.8885, 2.3634, 1.5163], [0.2476, 3.8289, 0.1092], [3.9866, 1.3299, 5.078], [4.4152, 1.2495, 2.4792], [-0.181, 3.9092, 2.708], [2.0543, 0.856, 0.8077], [2.1799, 4.3027, 4.3795], [2.6085, 3.4354, 1.7807], [1.6257, 1.7234, 3.4065]]}, "struck_atom_of_the_primitive_cell": 4, "supercell_in_primitive_vectors": [[2, 0, 2], [1, -1, -2], [2, 2, 0]], "struck_atom_of_the_supercell": {"number": 4, "starts_at": [0.249, 3.829, 0.11]}, "supercell_after_the_kick_of_29.7_eV": {"symbols": ["Hf", "Hf", "Hf", "Hf", "O", "O", "O", "O", "O", "O", "O", "O", "Hf", "Hf", "Hf", "Hf", "O", "O", "O", "O", "O", "O", "O", "O", "Hf", "Hf", "Hf", "Hf", "O", "O", "O", "O", "O", "O", "O", "O", "Hf", "Hf", "Hf", "Hf", "O", "O", "O", "O", "O", "O", "O", "O", "Hf", "Hf", "Hf", "Hf", "O", "O", "O", "O", "O", "O", "O", "O", "Hf", "Hf", "Hf", "Hf", "O", "O", "O", "O", "O", "O", "O", "O", "Hf", "Hf", "Hf", "Hf", "O", "O", "O", "O", "O", "O", "O", "O", "Hf", "Hf", "Hf", "Hf", "O", "O", "O", "O", "O", "O", "O", "O", "Hf", "Hf", "Hf", "Hf", "O", "O", "O", "O", "O", "O", "O", "O", "Hf", "Hf", "Hf", "Hf", "O", "O", "O", "O", "O", "O", "O", "O", "Hf", "Hf", "Hf", "Hf", "O", "O", "O", "O", "O", "O", "O", "O", "Hf", "Hf", "Hf", "Hf", "O", "O", "O", "O", "O", "O", "O", "O", "Hf", "Hf", "Hf", "Hf", "O", "O", "O", "O", "O", "O", "O", "O", "Hf", "Hf", "Hf", "Hf", "O", "O", "O", "O", "O", "O", "O", "O", "Hf", "Hf", "Hf", "Hf", "O", "O", "O", "O", "O", "O", "O", "O", "Hf", "Hf", "Hf", "Hf", "O", "O", "O", "O", "O", "O", "O", "O"], "cell": [[8.4685, 0.0, 10.3744], [6.806, -5.1587, -10.4056], [10.183, 10.3175, -0.0208]], "positions": [[0.43, 0.17, 4.16], [3.8, 4.94, 1.06], [3.38, 2.81, 3.67], [0.93, 2.3, 1.68], [-2.44, 3.29, 1.79], [3.98, 1.34, 5.07], [4.41, 1.25, 2.47], [-0.16, 3.95, 2.56], [2.06, 0.83, 0.84], [2.16, 4.28, 4.37], [2.57, 3.46, 1.78], [1.65, 1.69, 3.45], [6.43, 0.21, -1.09], [9.73, 4.94, -4.13], [9.31, 2.8, -1.52], [6.85, 2.37, -3.67], [6.2, 3.85, -5.06], [10.0, 1.28, -0.14], [10.37, 1.26, -2.74], [5.77, 3.92, -2.49], [8.02, 0.87, -4.41], [8.15, 4.32, -0.85], [8.57, 3.44, -3.41], [7.59, 1.73, -1.78], [5.57, 0.22, 4.1], [8.89, 4.94, 1.07], [8.47, 2.79, 3.67], [6.01, 2.35, 1.5], [5.35, 3.83, 0.09], [9.09, 1.33, 5.07], [9.42, 1.29, 2.47], [4.9, 3.89, 2.67], [7.16, 0.84, 0.8], [7.27, 4.29, 4.36], [7.69, 3.46, 1.76], [6.71, 1.74, 3.39], [4.67, 0.22, 9.3], [7.99, 4.98, 6.25], [7.46, 2.79, 8.78], [5.08, 2.36, 6.66], [4.48, 3.84, 5.27], [8.31, 1.67, 10.31], [8.63, 1.26, 7.68], [4.06, 3.91, 7.87], [6.32, 0.9, 5.98], [6.5, 4.27, 9.76], [6.77, 3.52, 6.96], [5.8, 1.72, 8.55], [5.58, 5.38, 4.05], [8.83, 10.1, 1.08], [8.43, 7.94, 3.66], [5.98, 7.51, 1.48], [5.35, 8.99, 0.08], [9.08, 6.51, 5.06], [9.51, 6.43, 2.46], [4.9, 9.04, 2.68], [7.17, 6.04, 0.77], [7.23, 9.41, 4.4], [7.7, 8.62, 1.75], [6.75, 6.86, 3.31], [11.51, 0.26, -1.16], [14.76, 4.91, -4.1], [14.23, 2.66, -1.47], [11.92, 2.34, -3.78], [11.27, 3.83, -5.14], [15.12, 1.15, -0.11], [15.5, 1.26, -2.76], [10.88, 3.89, -2.5], [13.18, 0.97, -4.61], [13.16, 4.24, -0.8], [13.59, 3.44, -3.36], [12.82, 1.38, -2.19], [10.74, 0.25, 3.98], [13.95, 4.93, 1.08], [13.5, 2.87, 3.75], [11.16, 2.32, 1.55], [10.42, 3.82, 0.11], [14.18, 1.33, 5.09], [14.53, 1.32, 2.52], [9.99, 3.94, 2.71], [12.59, 1.57, 0.17], [12.44, 4.48, 4.38], [12.77, 3.52, 1.9], [11.65, 2.06, 3.72], [9.8, 0.26, 9.31], [13.1, 4.99, 6.28], [12.7, 2.79, 8.84], [10.25, 2.33, 6.68], [9.56, 3.86, 5.37], [13.32, 1.32, 10.25], [13.75, 1.25, 7.67], [9.09, 3.9, 8.08], [11.36, 0.78, 6.03], [11.47, 4.25, 9.58], [11.94, 3.44, 6.94], [10.98, 1.72, 8.57], [11.5, 5.37, -1.09], [14.82, 10.1, -4.14], [14.38, 7.94, -1.55], [11.93, 7.53, -3.71], [11.31, 8.98, -5.13], [15.01, 6.46, -0.14], [15.44, 6.39, -2.73], [10.9, 9.09, -2.5], [13.06, 5.98, -4.39], [13.22, 9.47, -0.86], [13.68, 8.54, -3.46], [12.66, 6.88, -1.8], [10.65, 5.4, 4.1], [13.98, 10.09, 1.05], [13.54, 7.96, 3.65], [11.08, 7.54, 1.5], [10.43, 9.08, 0.11], [14.19, 6.53, 5.07], [14.58, 6.42, 2.47], [9.99, 9.05, 2.71], [12.24, 6.02, 0.8], [12.36, 9.46, 4.36], [12.8, 8.6, 1.75], [11.79, 6.93, 3.4], [9.88, 5.49, 9.24], [13.1, 10.1, 6.24], [12.72, 7.98, 8.84], [10.2, 7.56, 6.69], [9.56, 9.01, 5.31], [13.32, 6.49, 10.24], [13.77, 6.45, 7.66], [9.09, 9.02, 7.94], [11.36, 6.03, 6.03], [11.49, 9.44, 9.56], [11.94, 8.62, 6.96], [11.01, 6.92, 8.56], [15.71, 0.21, 4.08], [19.03, 4.93, 1.04], [18.6, 2.79, 3.62], [16.14, 2.32, 1.5], [15.46, 3.74, 0.11], [19.26, 1.31, 5.02], [19.7, 1.24, 2.42], [15.12, 3.93, 2.7], [17.4, 0.89, 0.74], [17.43, 4.27, 4.36], [17.86, 3.42, 1.75], [16.9, 1.68, 3.36], [16.56, 5.34, -1.11], [19.89, 10.09, -4.17], [19.47, 7.95, -1.56], [17.01, 7.51, -3.71], [16.42, 8.97, -5.15], [20.1, 6.48, -0.16], [20.52, 6.41, -2.77], [15.96, 9.06, -2.53], [18.17, 6.0, -4.41], [18.34, 9.47, -0.86], [18.74, 8.58, -3.46], [17.74, 6.87, -1.8], [15.73, 5.38, 4.09], [19.1, 10.11, 1.05], [18.62, 7.95, 3.64], [16.17, 7.51, 1.48], [15.52, 8.97, 0.07], [19.25, 6.48, 5.04], [19.68, 6.38, 2.45], [15.11, 9.07, 2.67], [17.3, 5.98, 0.79], [17.45, 9.46, 4.34], [17.88, 8.58, 1.72], [16.89, 6.88, 3.37], [14.91, 5.39, 9.27], [18.24, 10.12, 6.21], [17.79, 7.99, 8.83], [15.34, 7.55, 6.67], [14.68, 9.02, 5.27], [18.42, 6.54, 10.24], [18.83, 6.41, 7.65], [14.26, 9.09, 7.87], [16.5, 6.03, 5.99], [16.64, 9.54, 9.52], [17.06, 8.62, 6.93], [16.06, 6.93, 8.58], [20.81, 5.35, 4.08], [23.7, 10.33, 1.22], [23.7, 7.92, 3.62], [21.24, 7.52, 1.48], [20.67, 8.98, 0.05], [24.33, 6.47, 5.06], [24.79, 6.36, 2.48], [20.13, 9.01, 2.67], [22.39, 5.99, 0.77], [22.62, 9.49, 4.32], [21.92, 10.7, 2.0], [21.98, 6.87, 3.41]]}}, "notes_on_the_results": {"doubts": ["At 27.1 eV a Hf–O distance fell to 1.32 Å, where these PAW files put two free atoms' energy 1.1 eV (4% of the kick) over that with all electrons.", "At 29.7 eV a Hf–O distance fell to 1.30 Å, where these PAW files put two free atoms' energy 1.3 eV (4% of the kick) over that with all electrons."]}, "run_times": ["r²SCAN relaxation of the crystal's own cell in VASP (12 atoms): 1,256 s on 16 vCPUs (AMD EPYC).", "r²SCAN relaxation in VASP (192 atoms): 913 s on 32 vCPUs (AMD EPYC).", "a leg of a r²SCAN trajectory in VASP, 9 runs (192 atoms): 1,354 to 7,333 s each on 32 vCPUs (AMD EPYC).", "r²SCAN relaxation after a trajectory, in VASP (192 atoms): 1,575 s on 32 vCPUs (AMD EPYC).", "single points in VASP (r²SCAN, PBEsol, RPBE), 3 runs (192 atoms): 399 to 634 s each on 32 vCPUs (AMD EPYC).", "single point in VASP (r²SCAN), 7 runs (192 atoms): 391 to 1,525 s each on 32 vCPUs (AMD EPYC, Intel Xeon).", "single points in VASP (r²SCAN, HSE06), 3 runs (192 atoms): 2,189 to 3,053 s each on 32 vCPUs (AMD EPYC).", "r²SCAN single point in VASP, with Bader's charges by critic2 (192 atoms): 284 s on 32 vCPUs (AMD EPYC)."]}